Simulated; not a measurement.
{"formula": "SrPdZnGe2", "space_group": "I-4m2", "property": "plasma frequency and Fermi velocity", "method": {"name": "r²SCAN", "program": "The DFT code and BoltzTraP2 26.3.1", "known_error": "In our tests on 28 metals, its plasma frequencies missed the measured ones by 13% in the median and were mostly too high, most of all in the magnets Fe and FeSn, at 1.7 and 2.6 times the measured."}, "notes": ["BoltzTraP2 interpolated the bands from 180 irreducible k-points. The sums over the Fermi surface are at 300 K, without spin–orbit coupling. The plasma frequency is Drude's, unscreened. All electrons are taken to have one mean free path λ, which isn't calculated. Correlations that make electrons heavier are left out."], "structure": {"cell": {"a": 4.319, "c": 10.603}, "sites": [["Sr", "2a", 0, 0, 0], ["Pd", "2c", 0, 0.5, 0.25], ["Zn", "2d", 0, 0.5, 0.75], ["Ge", "4e", 0, 0, 0.3793]], "relaxed_in": "r²SCAN", "starting_structure": "a calculated one from the Open Quantum Materials Database"}, "values": {"plasma_frequency_eV": 5.19, "rms_fermi_velocity_1e5_m_per_s": 8.16, "resistivity_times_mean_free_path_1e-16_ohm_m2": 15.1, "lowest_plasma_frequency_eV": 4.91, "highest_plasma_frequency_eV": 5.71, "resistivity_times_mean_free_path_along_best_axis_1e-16_ohm_m2": 12.8, "resistivity_times_mean_free_path_along_worst_axis_1e-16_ohm_m2": 16.6}, "ground_state": {"method": "r²SCAN", "program": "dft", "energy_above_hull_meV_per_atom": 0, "magnetic_order": "none"}, "notes_on_the_results": {"notes": ["The plasma frequency is 4.91 eV in the ab plane and 5.71 along c, with a root mean square of 5.19. On their own k-mesh, these sums have 0.31 states per eV and atom at the Fermi level.", "The resistivity times λ is 16.6 × 10⁻¹⁶ Ω m² in the ab plane and 12.8 along c, with a harmonic mean of 15.1."]}, "run_times": {"this_property": ["r²SCAN single point with band energies, 3 runs (5 atoms, 512 k-points): from 18 s (bands at 89 k-points) to 36 s (bands at 320 k-points) on 4 vCPUs (AMD EPYC), summing to 74 s.", "BoltzTraP2, band interpolation and Boltzmann transport, 2 runs (5 atoms, 3 bands): 11 s (89 irreducible k-points) and 11 s (180 irreducible k-points) on 4 vCPUs (AMD EPYC).", "Together these used 6.4 vCPU-minutes."]}}